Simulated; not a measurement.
{"formula": "SrPdCuP2", "space_group": "I-4m2", "property": "orbital make-up of the electronic states", "method": {"name": "r²SCAN, with Löwdin's projections of the states", "program": "our DFT code", "known_error": "In our tests on 61 crystals, our DFT code and VASP agreed within 0.05 eV on a centre and 1 point on a share nine times in ten, but another choice of orbitals often changes a share by 10 to 60% of itself, and typically moves a centre by 0.1 eV, or by 0.3 for an early metal's d and 0.7 for a metal's p."}, "notes": ["Our DFT code projects the states on free atoms' orbitals, made orthogonal by Löwdin's method, and our own script averages over energy, so counts and shares are approximate.", "A shell's centre is the mean energy of the middle 80% of its filled states, over all its element's atoms, and its marks are the means around their 10% and 90% points. Its count includes its share of the bonds, so a formally empty shell has one too.", "Energies are from the Fermi level, and states are counted down to −12 eV, or −17 for P 3p. A shell may have gaps between its marks, so its centre is a mean and needn't be a level. Weight in a distant band can pull a mark far out, and the centre too.", "Densities of states are of both spins, and are converged to about 5%, except beside narrow peaks and in dips. Those at the Fermi level are averaged over about 0.1 eV, so beside a steep edge they take in its tail.", "The rest of the states lies in shells that aren't named, such as most elements' outer s, or in no orbital, as between the atoms. Most metals' empty p shells aren't projected on, so their neighbours' counts and shares take in part of that weight.", "The empty d shell of Sr is projected on for the shares, and not for the counts.", "The d shell of Sr is wide enough to take in part of the neighbours' states, so its weight at the Fermi level can be too high."], "values": {"filled_shells": {"Pd 4d": {"electrons_per_atom": 9.3, "centre_eV": -3.56, "lower_mark_eV": -5.5, "upper_mark_eV": -1.4}, "Cu 3d": {"electrons_per_atom": 9.7, "centre_eV": -3.27, "lower_mark_eV": -4.5, "upper_mark_eV": -2.0}, "P 3p": {"electrons_per_atom": 4.0, "centre_eV": -4.18, "lower_mark_eV": -6.9, "upper_mark_eV": -1.0}}, "states_at_the_fermi_level_per_eV_per_atom": 0.23, "mean_states_per_eV_per_atom_in_ranges_from_the_fermi_level": {"−1.5 to 0 eV": 0.45, "−0.3 to 0 eV": 0.26, "0 to 0.3 eV": 0.21, "0 to 1.5 eV": 0.24}, "shares_at_the_fermi_level_percent": {"P 3p": 47, "Pd 4d": 21, "Sr 4d": 12, "Cu 3d": 9, "the rest": 11}, "states_at_the_fermi_level_per_eV_per_atom_of_its_element": {"Sr 4d": 0.14, "Pd 4d": 0.24, "Cu 3d": 0.1, "P 3p": 0.27}}, "structure": {"cell": {"a": 4.167, "c": 9.861}, "sites": [["Sr", "2a", 0, 0, 0], ["Pd", "2c", 0, 0.5, 0.25], ["Cu", "2d", 0, 0.5, 0.75], ["P", "4e", 0, 0, 0.3839]], "relaxed_in": "r²SCAN", "starting_structure": "a calculated one from the Alexandria database"}, "ground_state": {"method": "r²SCAN", "program": "our DFT code", "energy_above_hull_meV_per_atom": 6, "magnetic_order": "none"}, "notes_on_the_results": {"notes": ["Within 1.5 eV of the Fermi level the density of states, per eV and atom and averaged over about 0.1 eV, is highest (0.82) at the lower end of that range. Within 1.5 eV of the Fermi level it is lowest (0.15) at +0.90 eV."]}, "run_times": {"this_property": ["Our DFT code, r²SCAN single point with density of states, 2 runs (5 atoms, 9×9×9 k-mesh, 17×17×17 k-mesh for the density of states): 50 to 51 s each on 4 vCPUs (AMD EPYC).", "Of these, the runs added for the analysis of the shells (methods run: r²SCAN) used 3.4 vCPU-minutes.", "Of these, the runs added for the analysis of the Fermi level (methods run: r²SCAN) used 3.3 vCPU-minutes.", "A calculation may also rest on runs that weren't added for it."]}}